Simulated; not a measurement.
{"formula": "Na3PaPu3Te8", "space_group": "R-3m", "property": "effective masses", "method": {"name": "r²SCAN+rVV10 without spin–orbit coupling or phonons, as the bare bands' conductivity masses, averaged over each edge's carriers at 300 K", "program": "The DFT code and BoltzTraP2 26.3.1"}, "notes": ["A carrier's mass is the harmonic mean over directions.", "The distance to the next band is the least at one k-point, among the states within 0.1 eV of the edge.", "The moments are held in their order, which a real crystal may have lost at 300 K. Another order, even of nearly the same energy, can halve or double a heavy mass.", "Values are capped at 50 mₑ. A heavier mass is only rough, and the interpolation's noise can make it far too light.", "In reality an actinide's 5f bands are much changed by spin–orbit coupling and by correlation, which are left out, so the figures for any edge that is made of them are only a rough guide.", "The remaining notes are on the crystal's structure and ground state.", "Few compounds of Pa have been made, so a missing competing phase is likelier than usual.", "A partly filled 5f shell has several states in r²SCAN, and a calculation can end in one that is up to 0.1 eV per atom above the lowest, with another gap and another ranking of the magnetic orders.", "The ground state's moments on protactinium and plutonium are the spins alone, without the orbital moments that spin–orbit coupling brings. The real moments on protactinium and plutonium, and their order, may be quite different, or they may vanish.", "r²SCAN+rVV10 can choose the wrong magnetic order, or give one to a crystal that really has none."], "caution": "Some of these results are doubtful; see the notes after them.", "structure": {"cell": {"a": 8.992, "c": 22.039}, "sites": [["Na", "9d", 0.5, 0, 0.5], ["Pa", "3a", 0, 0, 0], ["Pu", "9e", 0.5, 0, 0], ["Te", "6c", 0, 0, 0.2536], ["Te", "18h", 0.1643, 0.8357, 0.0792]], "relaxed_in": "r²SCAN+rVV10", "starting_structure": "a calculated one from the Alexandria database"}, "values": {"electron_mass_mₑ": 31, "electron_masses_by_direction_mₑ": {"in the ab plane": 21, "along c": "over 50"}, "electron_density_of_states_mass_mₑ": 17, "effective_density_of_conduction_states_at_300_K_per_cm3": 1.8e+21, "distance_to_the_next_conduction_band_of_its_spin_eV": 0.0, "hole_mass_mₑ": "over 50", "hole_masses_by_direction_mₑ": {"in the ab plane": "over 50", "along c": "over 50"}, "hole_density_of_states_mass_mₑ": 13, "effective_density_of_valence_states_at_300_K_per_cm3": 1.1e+21, "distance_to_the_next_valence_band_of_its_spin_eV": 0.55}, "ground_state": {"method": "r²SCAN+rVV10", "program": "dft", "energy_above_hull_meV_per_atom": 9, "magnetic_order": "antiferromagnetic", "kind_of_order_is_decided_in_this_method": false}, "notes_on_the_results": {"notes": ["Electrons: 20.9 mₑ in the ab plane and 510 along c, with a harmonic mean of 30.7. Their density-of-states mass, with all bands and valleys, is 17.1 mₑ. At the edge's own wavevector, the next band of its spin lies 0.03 eV higher. Among the states within 0.1 eV of the edge, that vertical distance falls to zero.", "Holes: 190 mₑ in the ab plane and 1000 along c, with a harmonic mean of 260. Their density-of-states mass, with all bands and valleys, is 12.6 mₑ. At the edge's own wavevector, the next band of its spin lies 0.55 eV lower. Among the states within 0.1 eV of the edge, that vertical distance is no smaller.", "The gap of these bands, 0.25 eV, is well under HSE06's, 1.93, so their edges may be other states than the real ones, or have other shapes.", "The magnetic cell is twice as large as the crystal's primitive cell. That folds the bands, so the next band can be the same one, brought from another wavevector.", "The remaining notes are on the crystal's structure and ground state.", "The magnetic order is undecided, since the lowest states are too close to rank with confidence.", "The ground state's band edges weren't searched for again with spin–orbit coupling, so its gap with that may be too wide.", "In r²SCAN+rVV10, a gap as narrow as this crystal's is often half the real one, or less."], "on_the_method": {"known_error": "We have no test on magnets or on bands as narrow as its electrons' and holes', whose masses depend strongly on the functional, and whose real carriers often hop as small polarons."}}, "run_times": {"this_property": ["r²SCAN+rVV10 single point with band energies, 7 runs (30 atoms, 49 k-points, spin-polarised): from 4.9 min (bands at 160 k-points) to 18 min (bands at 86 k-points) on 16 vCPUs, summing to 69 min.", "BoltzTraP2, band interpolation and Boltzmann transport (30 atoms, 14 bands, 261 irreducible k-points): 3 s on 4 vCPUs (AMD EPYC).", "Together these used 18 vCPU-hours."]}}